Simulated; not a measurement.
{"formula": "Ca2IrAuC", "space_group": "P4/mmm", "property": "Mössbauer parameters", "of": {"nucleus": "193Ir"}, "method": {"name": "r²SCAN", "program": "dft", "known_error": "These runs use's own PAW data, which differ from the ground state's."}, "notes": ["Spin–orbit coupling is left out, which can move the gradients at and beside Ir and Au. In our tests it moved some heavy elements' by next to nothing, and Bi's in Bi₂Se₃ by over half."], "structure": {"cell": {"a": 5.123, "c": 3.807}, "sites": [["Ca", "2e", 0, 0.5, 0.5], ["Ir", "1a", 0, 0, 0], ["Au", "1c", 0.5, 0.5, 0], ["C", "1b", 0, 0, 0.5]], "relaxed_in": "r²SCAN", "starting_structure": "a calculated one from the Alexandria database"}, "values": {"sites": {"Ir": {"isomer_shift_mm_per_s": 1.79, "quadrupole_splitting_mm_per_s": -14.32, "Vzz_1e21_V_per_m2": -92.8, "asymmetry": 0, "Vzz_axis": "along c (towards a neighbouring C)"}}}, "ground_state": {"method": "r²SCAN", "program": "dft", "energy_above_hull_meV_per_atom": 47, "magnetic_order": "none"}, "notes_on_the_results": {"notes": ["The parameters are for atoms at rest. Velocities are for the γ ray of 73 keV. The splitting has the sign of eQVzz, for the ground level's tabulated quadrupole moment Q of +751 mb (Stone, IAEA, INDC(NDS)-0833, 2021).", "By Löwdin's projections in the DFT code, Ir's d orbitals hold 7.86 electrons, and dxy + dx²−y² − (dxz + dyz)/2 − dz² is +0.79, with z along the axis of Vzz. These counts move charge from anions to cations, so they compare only between sites with like neighbours, and to about 0.03 electron. A positive imbalance makes Vzz more positive, but uneven p orbitals, which aren't counted, often outweigh it.", "The isomer shift is against Ir metal, from the density at the nucleus by a straight line that is fitted to the measured shifts of 7 sites. So few sites make the known error itself unsure, and five of them are complex ions, which we calculated in salts of our own choice."]}, "run_times": {"this_property": ["r²SCAN single point with electric field gradients (5 atoms, 3,840 k-points): 47 s on 4 vCPUs (Intel Xeon).", "r²SCAN single point with electric field gradients on a coarser k-mesh as a check (5 atoms, 1,782 k-points): 36 s on 4 vCPUs (Intel Xeon).", "r²SCAN single point (5 atoms, 882 k-points): 14 s on 4 vCPUs (AMD EPYC).", "Together these used 6.5 vCPU-minutes."]}}